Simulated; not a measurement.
{"formula": "Ba2OsH6", "space_group": "Fm-3m", "property": "lattice thermal conductivity", "of": {"temperature_K": 600}, "method": {"name": "the phonons' Boltzmann equation with three-phonon, four-phonon and isotope scattering, and wave-like tunnelling between branches, on forces from r²SCAN", "program": "The DFT code, phono3py 4.13 and FourPhonon 1.3, with our own scripts for the force constants", "known_error": "In our tests near 300 K, some in PBEsol, crystals that were too anharmonic for this method or had imaginary modes came out at 0.3 to 4 times the measured value."}, "notes": ["The crystal is taken as perfectly ordered, and any mixing of its elements on one kind of site, as in a solid solution, would usually lower the conductivity, and greatly if their masses differ widely.", "Wavevectors q are in the reciprocal axes of the conventional cell.", "The values leave out spin–orbit coupling.", "The remaining notes are on the crystal's structure and ground state.", "The gap in r²SCAN is typically 20 to 30% too narrow, by our tests.", "With spin–orbit coupling a gap in r²SCAN is usually too narrow, so it needn't be nearer the real one than the gap without."], "caution": "Some of these results are doubtful; see the notes after them.", "structure": {"cell": {"a": 8.056}, "sites": [["Ba", "8c", 0.25, 0.25, 0.25], ["Os", "4a", 0, 0, 0], ["H", "24e", 0.215, 0, 0]], "relaxed_in": "r²SCAN", "starting_structure": "a calculated one from the Materials Project"}, "values": {"conductivity_W_per_m_K": null}, "ground_state": {"method": "r²SCAN", "program": "dft", "energy_above_hull_meV_per_atom": 0, "magnetic_order": "none"}, "notes_on_the_results": {"notes": ["The conductivity isn't settled, since the calculation gives its phonons a mean width of 30.8% of their frequencies, counting none as over 100%, which is too wide for the method, whose limit is 8%. That width may be the method's error, since the crystal has stiff bonds, with phonons up to 1850 cm⁻¹, and where such bonds swing, as in a molecular ion, this method can overstate four-phonon scattering. Without four-phonon scattering, whose calculated rates are unsure once they are so high, the mean width would be 4.2%. The fitted force constants give no imaginary phonon.", "The solution itself came to 4.11 W/(m K), as a mean over directions. That and the figures below may be far off, and count as no values. In our tests, crystals that were too anharmonic mostly came out at 0.4 to 0.9 times their measured conductivities, but CuI at 4 times. The force constants were fitted to the forces in 56 randomly displaced supercells, with Born charges found by perturbation theory with r²SCAN.", "The heat capacity is 2.13 MJ/(m³ K). In displacements as large as classical thermal motion's, the cubic forces are 29% of the harmonic ones. The strongest bonds set that figure, which says little of a loosely held atom. Over all the modes, most of which carry little heat, the phonons' widths are on average 30.8% of their frequencies, and would be 4.2% without four-phonon scattering. Four-phonon collisions make 20% of the scattering of those that carry the heat.", "Half of the heat is carried by phonons below 55 cm⁻¹, and nine tenths below 100, in a spectrum that reaches 1850 and whose widest gap runs from 831 to 1510. Half is carried by free paths of over 23 nm, in modes that hold 2.3% of the heat capacity. Half is carried by phonons that are faster than 1.9 km/s, and half by those that live longer than 10 ps. These medians follow whichever modes still carry the heat, so more scattering can raise them.", "By frequency, in steps of 20 cm⁻¹ from zero, the shares of the heat are 12, 20, 27, 15, 17 and 6%, with 4% above 120. By branch, counted from the lowest at each wavevector, the first 6 carry 19, 30, 27, 6, 7 and 5%, and the other 21 together 6%.", "These are the 8 modes with the largest shares of the heat on this mesh of 1,331 wavevectors, each with its number of equivalent wavevectors, its frequency, speed and lifetime, and their joint share: branch 1 at q = (1/11, 1/11, 1/11), ×8, 13 cm⁻¹, 2.0 km/s, 110 ps, 4.1%; branch 2 at q = (1/11, 1/11, 1/11), ×8, 13 cm⁻¹, 2.0 km/s, 110 ps, 4.1%; branch 3 at q = (1/11, 1/11, 1/11), ×8, 22 cm⁻¹, 3.4 km/s, 27 ps, 3.0%; branch 3 at q = (2/11, 0, 0), ×6, 28 cm⁻¹, 3.7 km/s, 34 ps, 3.0%; branch 2 at q = (2/11, 2/11, 0), ×12, 23 cm⁻¹, 2.1 km/s, 59 ps, 2.9%; branch 3 at q = (3/11, 1/11, 1/11), ×24, 44 cm⁻¹, 3.4 km/s, 11 ps, 2.8%; branch 3 at q = (5/11, 3/11, 1/11), ×48, 73 cm⁻¹, 2.7 km/s, 8.2 ps, 2.2%; branch 3 at q = (5/11, 1/11, 1/11), ×24, 69 cm⁻¹, 3.2 km/s, 12 ps, 2.2%. The modes nearest Γ also stand for the longer waves that the mesh misses, so their shares, and those of the lowest frequencies, depend on the mesh. The four-phonon rates are sampled at random, so the lifetime and share of a mode that is scattered mostly that way can be far off.", "It would be 36% higher without four-phonon scattering, the same with one isotope of each element, and 2% lower by relaxation times, which treat every collision as resisting the flow. Tunnelling between modes gives 10% of it, or 0.43 W/(m K), which is left out of the shares of the heat above. Our own correction for the longest sound waves, which phono3py's mesh samples poorly, gives 8% of the conductivity. In grains of 100 nm, whose walls scatter every phonon, it is 3.15 W/(m K), or 77% as much. That includes 0.42 W/(m K) of tunnelling, which was calculated again with the walls' scattering added to the modes' widths. Of the heat in those grains, tunnelling aside, half is carried below 60 cm⁻¹ and nine tenths below 103, and the lowest three branches carry 71%. Tunnelling isn't calculated again for the mean values without four-phonon scattering and with one isotope of each element, but is held at 0.43 W/(m K).", "By the fitted force constants, the lowest optical mode at Γ is 100 cm⁻¹, with 100% of its kinetic energy on Ba; and the lowest mode of the waves that double the cell, at L, is 55 cm⁻¹, moving the atoms mostly across the wavevector, with 51% of its kinetic energy on Os and 48% on Ba. A mode can be low because its atoms are heavy, so these shares needn't show which atom is held most loosely.", "At 600 K its phonons are strongly damped. Heat then also shifts their frequencies, which is left out, and can change the value by a third or more. The widths and the four-phonon share may be too high, and the conductivity too low, since the crystal has stiff bonds, with phonons up to 1850 cm⁻¹, and where such bonds swing, as in a molecular ion, this method can overstate four-phonon scattering. Hydrogen's zero-point motion is large, and its effect on the force constants is left out. In our test, r²SCAN gave LiH 1.5 times its measured conductivity, and NaH 3 times a pressed pellet's.", "A separate calculation of its harmonic spectrum, by frozen waves, found no imaginary mode at its own wavevectors."]}, "run_times": {"this_property": ["Drawing of randomly displaced supercells: 1 s on 4 vCPUs (AMD EPYC).", "r²SCAN single point, 48 runs: from 10 s (27 atoms, 12 k-points) to 27 s (45 atoms, 9 k-points) on 4 vCPUs (AMD EPYC), summing to 14 min.", "r²SCAN single point, 12 runs: from 8 s (27 atoms, 36 k-points) to 11 s (45 atoms, 16 k-points) on 16 vCPUs (AMD EPYC), summing to 1.9 min.", "r²SCAN DFPT permittivity and Born charges with their ground state (9 atoms, 5×5×5 k-mesh, further k-points of its own for the field's response): 14 s on 4 vCPUs (AMD EPYC).", "phono3py and FourPhonon, phonon Boltzmann transport with three-phonon scattering and randomly sampled four-phonon processes, after a fit of force constants to given forces (9 atoms, 1,331 three-phonon q-points): 62 s on 16 vCPUs (AMD EPYC).", "Together these used 1.7 vCPU-hours."]}}